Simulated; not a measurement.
{"material": "amorphous SiO₂/largely crystalline HfO₂ with an oxide layer of 75% Lu and 25% Rb", "family": "dipole layers between amorphous silica and largely crystalline hafnia", "design": {"dopant": "Rb", "codopant": "Lu", "share": 75}, "added_cations_1e14_per_cm2": {"Lu": 5.44, "Rb": 1.81}, "method": "Learned potentials made this structure. NEP89 quenched the two films, and PET-MAD relaxed them, and then, with every mass set to 25 u, melted the middle of the stack at 5000 K, held it at 3200 K for 4.5 ps, cooled it to 1400 K in 9 ps and then to 100 K, and relaxed it. r²SCAN at 500 eV (PAW, Γ point, dipole correction) then relaxed it for up to 12 steps, towards 0.12 eV/Å. Atoms tagged 0 stayed where the potentials put them, and those tagged 2 moved as one body. The undoped stacks' and crystalline oxides' values were calculated beforehand in the DFT code, with the same PAW files. A threshold shift is the vacuum step of a blank, which is the same stack with a layer of HfO₂, less this stack's.", "check_against_measurements": "This method missed its check: for six elements, differences between mean shifts were 0.32 V off, where 0.25 was allowed and predicting no change gives 0.44. That supports a large change's direction, and not its size. The other quantities are unchecked. No measured shift was compared for Lu. No measured shift was compared for Rb.", "limits": "There is no silicon channel, gate metal or fixed charge, and the layer was put at the interface by hand. The potentials have no explicit long-range electrostatics. PET-MAD's energies favour large dipoles more than r²SCAN's do, so it probably exaggerates differences between layers. The slab's free faces can set its gap. The melt's height is fixed by an assumed volume for each oxide, which the added thickness mostly repeats.", "note": "This is one small glass. Its step scatters from glass to glass by 0.6 to 1.2 V, depending on the layer, so only the mean of many is a prediction. A state's shares are as the DFT code divides it among the atoms, and another division would give other shares.", "zero_of_the_shifts": "The blank only adds HfO₂ to HfO₂, which should shift nothing, yet its vacuum step lies 0.26 ± 0.05 V from that of the stack with no layer, for an unknown cause. So the zero of these shifts is unsure by about that much, and those from the blank were mostly more negative than the measured ones.", "threshold_shift_of_all_cells_V": {"mean": -0.663, "standard_error": 0.092, "cells": 127, "mean_from_the_stack_with_no_layer": -0.401}, "r2SCAN": {"vacuum_step_hafnia_less_silica_eV": -0.225, "slab_gap_eV": 3.965, "highest_filled_state_shares": {"Si": 0.0, "O": 0.86, "Hf": 0.02, "Lu": 0.11, "Rb": 0.01}, "lowest_empty_state_shares": {"Si": 0.11, "O": 0.65, "Hf": 0.09, "Lu": 0.08, "Rb": 0.07}, "threshold_shift_V": -1.797, "largest_force_left_eV_per_angstrom": 0.396, "dopants": {"Lu": {"effective_coordination_number": 5.03, "oxygen_bond_angstrom": 2.182, "share_of_its_oxygens_on_Si": 0.21, "share_of_its_oxygens_on_Hf": 0.71}, "Rb": {"effective_coordination_number": 5.58, "oxygen_bond_angstrom": 3.124, "share_of_its_oxygens_on_Si": 0.42, "share_of_its_oxygens_on_Hf": 0.75}}, "Si_O_Si_bridges": 45, "oxygens_on_one_Si": 6, "O_O_bonds": 0}, "structure_from_the_learned_potentials": {"cell_angstrom": [10.5, 10.5, 29.0], "elements": "Si O O Si O O Si O O O O O O O O O O O Si Si O Si O O O O Si Si O O Si O O Si Si O Si O Si Si O O O O Si Si O O O O O O O Si Si O O O Si Si Si O O Si O O O Si O O O Si O Hf Hf O Hf O O O Hf O O Hf O O O O O O Hf Hf Hf O O O O Hf O Hf Hf O O Hf Hf O O Hf O Hf Hf O Hf O Hf O Hf O O O O O Hf O O Hf O O O Hf O O O O O O O O O O O Hf O Hf Lu O O Rb O Rb Lu O Lu O O O Lu O Lu O O Lu", "tags": "110110010111001001101111011001000100010100000111100100100011011010001010111222122112212221121211222211121221122221121111221122121121211221221112111111111111111111", "positions_angstrom": [[4.091, 9.965, 11.411], [3.211, 6.741, 9.656], [6.627, 9.704, 5.328], [9.288, 2.245, 11.713], [7.637, 6.67, 12.271], [6.718, 4.893, 7.522], [4.509, 2.993, 8.236], [5.887, 2.91, 9.081], [7.6, 8.615, 7.62], [10.471, 0.991, 11.951], [5.224, 6.096, 11.337], [6.461, 2.269, 13.791], [5.556, 5.339, 5.185], [1.045, 4.351, 5.846], [4.05, 9.788, 9.807], [8.348, 3.036, 8.186], [1.243, 9.675, 5.459], [7.311, 4.878, 10.107], [1.848, 6.382, 10.493], [0.204, 8.68, 6.236], [4.17, 8.506, 12.153], [7.067, 0.38, 11.261], [2.705, 0.217, 11.888], [0.76, 7.503, 10.151], [4.457, 6.346, 7.305], [7.894, 1.767, 10.98], [4.07, 6.819, 12.243], [7.862, 9.688, 6.405], [9.864, 2.401, 6.149], [1.319, 4.886, 10.197], [4.021, 10.445, 8.345], [7.293, 3.114, 5.737], [2.915, 6.08, 5.212], [0.873, 3.379, 9.803], [3.371, 5.82, 8.368], [4.822, 3.277, 6.656], [7.117, 3.914, 8.766], [6.924, 10.078, 9.852], [1.555, 5.878, 6.102], [6.814, 6.235, 10.929], [3.652, 4.265, 8.785], [3.831, 10.454, 5.225], [1.917, 5.953, 7.683], [3.85, 1.557, 8.434], [6.113, 4.17, 6.184], [1.376, 0.757, 11.092], [6.903, 7.438, 9.843], [9.242, 8.272, 13.896], [5.437, 0.348, 11.801], [1.891, 1.73, 6.078], [5.171, 9.845, 7.363], [1.797, 2.201, 10.474], [8.015, 0.734, 6.894], [0.844, 2.901, 6.582], [7.831, 7.493, 13.74], [9.223, 9.119, 5.727], [2.683, 10.059, 7.51], [0.941, 3.118, 8.196], [0.192, 8.843, 9.438], [7.627, 8.737, 9.248], [2.395, 0.167, 6.023], [2.48, 6.437, 11.976], [7.844, 10.289, 12.522], [8.362, 2.306, 6.715], [0.983, 10.138, 10.004], [4.749, 7.971, 5.306], [0.517, 7.113, 5.844], [4.431, 6.442, 5.691], [9.136, 8.86, 9.823], [0.293, 8.938, 7.843], [9.955, 3.201, 10.58], [5.069, 9.499, 5.764], [7.646, 3.836, 19.759], [6.41, 2.073, 19.579], [9.059, 3.681, 18.227], [3.73, 9.026, 21.995], [4.847, 7.277, 22.284], [6.212, 0.274, 23.757], [5.183, 9.059, 18.194], [3.728, 5.531, 21.996], [4.845, 0.276, 22.282], [10.257, 5.553, 18.188], [10.299, 0.264, 20.084], [7.511, 9.02, 23.385], [3.73, 2.028, 21.994], [4.885, 7.071, 16.414], [8.98, 5.523, 21.996], [6.256, 2.02, 21.798], [8.655, 0.27, 23.807], [9.542, 3.582, 16.167], [9.075, 7.314, 18.615], [2.262, 9.024, 23.389], [4.08, 7.292, 18.285], [3.406, 3.778, 23.808], [7.689, 7.216, 20.05], [2.377, 1.798, 17.932], [8.655, 3.769, 23.806], [4.845, 3.779, 22.282], [8.66, 7.272, 23.813], [7.507, 2.019, 23.383], [3.625, 3.708, 18.143], [8.126, 0.748, 15.296], [2.332, 0.265, 19.973], [2.259, 2.026, 23.384], [6.523, 9.075, 19.658], [0.963, 3.777, 23.758], [8.982, 9.02, 21.995], [1.104, 9.159, 19.668], [5.186, 5.267, 18.079], [10.099, 7.272, 22.287], [10.095, 3.771, 22.283], [1.01, 9.015, 21.805], [7.51, 5.521, 23.385], [10.352, 2.036, 18.108], [7.959, 2.75, 14.954], [3.411, 7.279, 23.815], [1.198, 1.917, 19.663], [6.533, 3.924, 15.832], [10.302, 3.715, 20.075], [5.068, 7.196, 20.072], [6.258, 9.018, 21.801], [6.218, 7.272, 23.758], [1.089, 5.349, 19.69], [2.666, 3.875, 16.427], [6.213, 3.775, 23.756], [2.259, 5.527, 23.388], [7.566, 0.309, 19.751], [1.006, 2.02, 21.8], [5.124, 3.811, 20.196], [6.483, 5.745, 16.364], [6.258, 5.522, 21.8], [10.331, 8.923, 18.131], [1.008, 5.52, 21.802], [2.319, 3.657, 19.716], [7.755, 2.132, 17.929], [3.406, 0.278, 23.807], [8.979, 2.019, 21.992], [0.098, 7.266, 20.138], [0.968, 7.271, 23.763], [0.964, 0.276, 23.758], [5.121, 0.301, 20.163], [6.436, 5.431, 19.731], [7.826, 8.809, 18.042], [10.096, 0.271, 22.283], [6.298, 0.26, 14.143], [0.571, 0.801, 15.112], [7.767, 5.735, 17.895], [4.141, 3.516, 14.039], [4.248, 6.44, 13.765], [0.31, 6.118, 15.288], [8.931, 0.238, 18.16], [7.734, 6.372, 14.929], [9.637, 10.396, 13.965], [4.505, 10.305, 15.068], [2.624, 8.678, 18.421], [2.644, 5.896, 18.59], [1.024, 2.398, 16.304], [6.544, 8.476, 14.04], [3.831, 0.226, 18.43], [4.956, 2.138, 18.17], [9.127, 2.769, 13.216], [4.605, 8.293, 14.777]]}, "structure_after_r2SCAN": {"cell_angstrom": [10.5, 10.5, 29.0], "elements": "Si O O Si O O Si O O O O O O O O O O O Si Si O Si O O O O Si Si O O Si O O Si Si O Si O Si Si O O O O Si Si O O O O O O O Si Si O O O Si Si Si O O Si O O O Si O O O Si O Hf Hf O Hf O O O Hf O O Hf O O O O O O Hf Hf Hf O O O O Hf O Hf Hf O O Hf Hf O O Hf O Hf Hf O Hf O Hf O Hf O O O O O Hf O O Hf O O O Hf O O O O O O O O O O O Hf O Hf Lu O O Rb O Rb Lu O Lu O O O Lu O Lu O O Lu", "tags": "110110010111001001101111011001000100010100000111100100100011011010001010111222122112212221121211222211121221122221121111221122121121211221221112111111111111111111", "positions_angstrom": [[4.147, 9.926, 11.381], [3.23, 6.702, 9.676], [6.627, 9.704, 5.328], [9.376, 2.121, 11.676], [7.743, 6.346, 12.261], [6.718, 4.893, 7.522], [4.509, 2.993, 8.236], [5.892, 2.902, 9.064], [7.6, 8.615, 7.62], [10.527, 0.871, 11.9], [5.248, 6.057, 11.47], [6.783, 1.656, 13.712], [5.556, 5.339, 5.185], [1.045, 4.351, 5.846], [4.066, 9.771, 9.779], [8.348, 3.036, 8.186], [1.243, 9.675, 5.459], [7.291, 4.823, 10.109], [1.889, 6.33, 10.546], [0.204, 8.68, 6.236], [4.238, 8.471, 12.044], [7.114, 0.195, 11.326], [2.776, 0.195, 11.861], [0.788, 7.434, 10.156], [4.457, 6.346, 7.305], [7.965, 1.572, 11.084], [4.095, 6.865, 12.345], [7.862, 9.688, 6.405], [9.864, 2.401, 6.149], [1.348, 4.828, 10.252], [4.021, 10.445, 8.345], [7.293, 3.114, 5.737], [2.915, 6.08, 5.212], [0.903, 3.332, 9.805], [3.371, 5.82, 8.368], [4.822, 3.277, 6.656], [7.117, 3.914, 8.766], [6.946, 10.028, 9.834], [1.555, 5.878, 6.102], [6.812, 6.155, 10.958], [3.652, 4.265, 8.785], [3.831, 10.454, 5.225], [1.917, 5.953, 7.683], [3.85, 1.557, 8.434], [6.113, 4.17, 6.184], [1.443, 0.689, 11.064], [6.926, 7.383, 9.897], [9.531, 7.628, 13.822], [5.489, 0.254, 11.81], [1.891, 1.73, 6.078], [5.171, 9.845, 7.363], [1.83, 2.142, 10.446], [8.015, 0.734, 6.894], [0.844, 2.901, 6.582], [8.079, 6.933, 13.775], [9.223, 9.119, 5.727], [2.683, 10.059, 7.51], [0.941, 3.118, 8.196], [0.221, 8.774, 9.438], [7.638, 8.682, 9.26], [2.395, 0.167, 6.023], [2.528, 6.405, 12.021], [7.886, 9.82, 12.414], [8.362, 2.306, 6.715], [1.05, 10.042, 10.003], [4.749, 7.971, 5.306], [0.517, 7.113, 5.844], [4.431, 6.442, 5.691], [9.164, 8.777, 9.811], [0.293, 8.938, 7.843], [9.965, 3.079, 10.503], [5.069, 9.499, 5.764], [8.146, 2.728, 19.658], [6.881, 0.963, 19.444], [9.539, 2.584, 18.126], [4.221, 7.901, 21.834], [5.339, 6.153, 22.123], [6.704, -0.85, 23.596], [5.666, 7.854, 17.798], [4.22, 4.406, 21.835], [5.336, -0.848, 22.121], [10.748, 4.465, 18.059], [10.798, -0.842, 19.924], [8.002, 7.895, 23.224], [4.221, 0.904, 21.833], [5.135, 5.754, 16.26], [9.472, 4.399, 21.835], [6.748, 0.896, 21.637], [9.146, -0.854, 23.646], [9.989, 2.636, 16.064], [9.567, 6.223, 18.522], [2.754, 7.9, 23.228], [4.504, 6.108, 18.191], [3.897, 2.654, 23.647], [8.172, 6.151, 19.935], [2.862, 0.772, 17.694], [9.146, 2.644, 23.645], [5.336, 2.654, 22.121], [9.151, 6.148, 23.652], [7.999, 0.895, 23.222], [4.081, 2.628, 17.963], [8.494, 0.092, 15.042], [2.836, -0.841, 19.67], [2.751, 0.902, 23.223], [6.941, 7.964, 19.46], [1.455, 2.652, 23.597], [9.473, 7.895, 21.834], [1.619, 8.052, 19.502], [5.701, 4.203, 18.02], [10.59, 6.147, 22.126], [10.586, 2.647, 22.122], [1.502, 7.891, 21.644], [8.002, 4.396, 23.224], [10.839, 0.943, 17.916], [8.389, 2.104, 14.799], [3.903, 6.154, 23.654], [1.702, 0.795, 19.474], [6.974, 3.095, 15.782], [10.784, 2.592, 19.918], [5.544, 6.15, 19.928], [6.75, 7.894, 21.64], [6.709, 6.148, 23.597], [1.556, 4.215, 19.554], [3.153, 2.875, 16.227], [6.705, 2.65, 23.595], [2.751, 4.402, 23.227], [8.039, -0.836, 19.636], [1.498, 0.896, 21.639], [5.622, 2.695, 20.054], [6.951, 4.861, 16.365], [6.749, 4.397, 21.639], [10.821, 7.824, 17.988], [1.499, 4.396, 21.641], [2.797, 2.522, 19.561], [8.241, 1.025, 17.846], [3.897, -0.847, 23.646], [9.471, 0.895, 21.831], [0.602, 6.152, 19.992], [1.46, 6.147, 23.602], [1.456, -0.848, 23.596], [5.593, -0.872, 19.905], [6.958, 4.316, 19.621], [8.294, 7.694, 17.881], [10.587, -0.854, 22.122], [6.511, -0.287, 14.233], [0.959, 0.036, 14.682], [8.284, 4.653, 17.83], [4.67, 3.399, 13.879], [4.22, 6.574, 13.884], [0.734, 5.364, 15.136], [9.433, -0.86, 18.094], [7.988, 5.707, 14.851], [9.874, 9.714, 13.688], [4.941, 9.688, 15.659], [3.085, 7.5, 18.227], [3.127, 4.699, 18.459], [1.484, 1.435, 16.1], [6.895, 7.977, 14.243], [4.367, -0.794, 18.034], [5.457, 1.1, 18.022], [9.308, 2.784, 13.122], [5.171, 7.658, 15.403]]}, "run_times": ["melt and quench of 2 cells with the learned potential PET-MAD, 64 runs (162 atoms): 2,003 to 5,338 s each on 4 vCPUs (AMD EPYC, Intel Xeon).", "r²SCAN relaxation, 128 runs (162 atoms): 145 to 901 s each on 16 vCPUs (AMD EPYC, Intel Xeon).", "HSE06 single point, 4 runs (162 atoms): 586 to 920 s each on 16 vCPUs (AMD EPYC, Intel Xeon)."]}